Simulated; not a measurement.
{"formula": "BaBeF4", "space_group": "Pnma", "property": "lattice thermal conductivity", "of": {"temperature_K": 600}, "method": {"name": "the phonons' Boltzmann equation with three-phonon, four-phonon and isotope scattering, and wave-like tunnelling between branches, on forces from r²SCAN", "program": "The DFT code, phono3py 4.13 and FourPhonon 1.3, with our own scripts for the force constants", "known_error": "In our tests near 300 K, some in PBEsol, crystals that were too anharmonic for this method or had imaginary modes came out at 0.3 to 4 times the measured value."}, "notes": ["An element's sites are numbered in the order in which the structure lists them.", "Wavevectors q are in the reciprocal axes of the conventional cell.", "The remaining notes are on the crystal's structure and ground state.", "The gap of a halide in r²SCAN is typically 25 to 35% too narrow, by our tests."], "caution": "Some of these results are doubtful; see the notes after them.", "values": {"conductivity_W_per_m_K": null}, "structure": {"cell": {"a": 8.874, "b": 5.261, "c": 7.042}, "sites": [["Ba", "4c", 0.1874, 0.25, 0.1544], ["Be", "4c", 0.0539, 0.25, 0.6937], ["F", "4c", 0.1738, 0.25, 0.5361], ["F", "4c", 0.389, 0.25, 0.8715], ["F", "8d", 0.08, 0.0121, 0.8211]], "relaxed_in": "r²SCAN", "starting_structure": "a measured one from the Crystallography Open Database"}, "ground_state": {"method": "r²SCAN", "program": "dft", "energy_above_hull_meV_per_atom": 0, "magnetic_order": "none"}, "notes_on_the_results": {"notes": ["The conductivity isn't settled, since at 600 K the calculated widths of its phonons are on average 29.6% of their frequencies, counting none as over 100%, and we trust this perturbation theory only up to 8%. Without four-phonon scattering, whose calculated rates are unsure once they are so high, the mean width would be 14.5%. The fitted force constants give no imaginary phonon.", "The solution itself came to 0.62 W/(m K), as a mean over directions. That and the figures below may be far off, and count as no values. In our tests, crystals that were too anharmonic mostly came out at 0.4 to 0.9 times their measured conductivities, but CuI at 4 times. The force constants were fitted to the forces in 58 randomly displaced supercells, with Born charges found by perturbation theory with r²SCAN.", "By direction, the solution came to 0.63 W/(m K) along a, 0.66 along b and 0.58 along c.", "The heat capacity is 2.80 MJ/(m³ K). In displacements as large as classical thermal motion's, the cubic forces are 25% of the harmonic ones. The strongest bonds set that figure, which says little of a loosely held atom. Over all the modes, most of which carry little heat, the phonons' widths are on average 29.6% of their frequencies, and would be 14.5% without four-phonon scattering. Four-phonon collisions make 45% of the scattering of those that carry the heat.", "Half of the heat is carried by phonons below 126 cm⁻¹, and nine tenths below 795, in a spectrum that reaches 949 and whose widest gap runs from 574 to 777. Half is carried by free paths of over 0.21 nm, in modes that hold 9.3% of the heat capacity. Half is carried by phonons that are faster than 1.5 km/s, and half by those that live longer than 0.16 ps. These medians follow whichever modes still carry the heat, so more scattering can raise them.", "By frequency, in steps of 100 cm⁻¹ from zero, the shares of the heat are 43, 23, 12, 8, 3, 0, 0, 2 and 7%, with 2% above 900. By branch, counted from the lowest at each wavevector, the first 6 carry 8, 13, 2, 3, 2 and 2%, and the other 66 together 70%.", "These are the 8 modes with the largest shares of the heat on this mesh of 315 wavevectors, each with its number of equivalent wavevectors, its frequency, speed and lifetime, and their joint share: branch 2 at q = (1/5, 0, 0), ×2, 19 cm⁻¹, 2.5 km/s, 5.0 ps, 3.9%; branch 2 at q = (0, 0, 1/7), ×2, 18 cm⁻¹, 2.5 km/s, 4.4 ps, 3.1%; branch 2 at q = (1/5, 0, 1/7), ×4, 27 cm⁻¹, 2.6 km/s, 1.6 ps, 2.2%; branch 1 at q = (1/5, 1/9, 1/7), ×8, 26 cm⁻¹, 2.1 km/s, 0.91 ps, 1.5%; branch 7 at q = (1/5, 0, 1/7), ×4, 50 cm⁻¹, 3.6 km/s, 0.49 ps, 1.3%; branch 9 at q = (2/5, 0, 0), ×2, 71 cm⁻¹, 4.2 km/s, 0.76 ps, 1.1%; branch 1 at q = (1/5, 1/9, 0), ×4, 20 cm⁻¹, 2.1 km/s, 0.91 ps, 0.9%; branch 4 at q = (1/5, 0, 0), ×2, 36 cm⁻¹, 4.6 km/s, 0.32 ps, 0.9%. The modes nearest Γ also stand for the longer waves that the mesh misses, so their shares, and those of the lowest frequencies, depend on the mesh. The four-phonon rates are sampled at random, so the lifetime and share of a mode that is scattered mostly that way can be far off.", "It would be 28% higher without four-phonon scattering, the same with one isotope of each element, and the same by relaxation times, which treat every collision as resisting the flow. Tunnelling between modes gives 80% of it, or 0.50 W/(m K), which is left out of the shares of the heat above. In grains of 100 nm, whose walls scatter every phonon, it is 0.62 W/(m K), or 100% as much. That includes 0.50 W/(m K) of tunnelling, which was calculated again with the walls' scattering added to the modes' widths. Of the heat in those grains, tunnelling aside, half is carried below 131 cm⁻¹ and nine tenths below 796, and the lowest three branches carry 22%. With tunnelling, the conductivity within such a grain is 0.62 W/(m K) along a, 0.66 along b and 0.58 along c. Tunnelling isn't calculated again for the mean values without four-phonon scattering and with one isotope of each element, but is held at 0.50 W/(m K).", "By the fitted force constants, the lowest optical mode at Γ is 24 cm⁻¹, with 80% of its kinetic energy on F (31% on F1 and 28% on F2) and 19% on Ba; and the lowest mode of the waves that double the cell, at q = (0, 0, 1/2), is 27 cm⁻¹, moving the atoms mostly along b, with 57% of its kinetic energy on Ba and 40% on F (18% on F2 and 16% on F3). Under 40 cm⁻¹ the fit can be off by tens of cm⁻¹, and can hide a weak instability. A mode can be low because its atoms are heavy, so these shares needn't show which atom is held most loosely.", "At 600 K its phonons are strongly damped. Heat then also shifts their frequencies, which is left out, and can change the value by a third or more. The widths and the four-phonon share may be too high, and the conductivity too low, since the crystal has stiff bonds, with phonons up to 949 cm⁻¹, and where such bonds swing, as in a molecular ion, this method can overstate four-phonon scattering.", "In its harmonic spectrum, by frozen waves, a mode at Γ or on the zone's boundary is too soft, beside the calculation's noise, to be sure of its frequency or that it's real."]}, "run_times": {"this_property": ["Drawing of randomly displaced supercells: 2 s on 4 vCPUs (AMD EPYC).", "r²SCAN single point, 62 runs: from 7 s (72 atoms, 4 k-points) to 26 s (120 atoms, 6 k-points) on 16 vCPUs (AMD EPYC), summing to 14 min.", "r²SCAN DFPT permittivity and Born charges with their ground state (24 atoms, 36 k-points, further k-points of its own for the field's response): 13 s on 16 vCPUs (AMD EPYC).", "phono3py and FourPhonon, phonon Boltzmann transport with three-phonon scattering and randomly sampled four-phonon processes, after a fit of force constants to given forces (24 atoms, 315 three-phonon q-points): 5.4 min on 16 vCPUs (Intel Xeon).", "Together these used 5.1 vCPU-hours."]}}